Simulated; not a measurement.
{"formula": "Ti4SnC2Sb", "space_group": "P-6m2", "property": "electric field gradients and quadrupole couplings", "method": {"name": "r²SCAN", "program": "dft", "known_error": "In our tests on 74 crystals, 83 quadrupole couplings of various elements lay typically 10% from the measured ones, and within 25% four times in five, though small ones can be far off."}, "notes": ["The gradients are for atoms at rest. Vzz is the tensor's principal value of largest size. A coupling is the size of eQVzz/h, for the isotope's tabulated quadrupole moment Q (Stone, IAEA, INDC(NDS)-0833, 2021). A site's number counts its element's sites in the structure's order.", "Spin–orbit coupling is left out, which can move the gradients at and beside Sn and Sb. In our tests it moved some heavy elements' by next to nothing, and Bi's in Bi₂Se₃ by over half."], "caution": "Some of these results are doubtful; see the notes after them.", "values": {"sites": {"Ti1": {"Vzz_1e21_V_per_m2": 1.89, "asymmetry": 0.0, "isotope": "49Ti", "quadrupole_coupling_size_MHz": 11.3, "highest_NQR_line_MHz": 2.42}, "Ti2": {"Vzz_1e21_V_per_m2": 2.18, "asymmetry": 0.0, "isotope": "49Ti", "quadrupole_coupling_size_MHz": 13.0, "highest_NQR_line_MHz": 2.79}, "Sn": {"Vzz_1e21_V_per_m2": -30.3, "asymmetry": 0.0}, "C": {"Vzz_1e21_V_per_m2": 0.14, "asymmetry": 0.0}, "Sb": {"Vzz_1e21_V_per_m2": -25.7, "asymmetry": 0.0, "Vzz_axis": "along c", "isotope": "121Sb", "quadrupole_coupling_size_MHz": 337, "highest_NQR_line_MHz": 101}}}, "structure": {"cell": {"a": 3.202, "c": 13.429}, "sites": [["Ti", "2g", 0, 0, 0.336], ["Ti", "2h", "1/3", "2/3", 0.1723], ["Sn", "1a", 0, 0, 0], ["C", "2i", "2/3", "1/3", 0.2537], ["Sb", "1d", "1/3", "2/3", 0.5]], "relaxed_in": "r²SCAN", "starting_structure": "a calculated one from the Open Quantum Materials Database"}, "ground_state": {"method": "r²SCAN", "program": "dft", "energy_above_hull_meV_per_atom": 32, "magnetic_order": "none"}, "notes_on_the_results": {"notes": ["By Löwdin's projections, Sb's p orbital along the axis of Vzz holds 1.39 electrons, and the two across it 1.11 each on average. These counts move charge from anions to cations, so they compare only between sites with like neighbours, and to about 0.03 electron. In our tests such counts followed large changes of a gradient, but not always those of about 10%.", "At Ti1, Ti2, Sn and C, a coarser mesh of k-points may change the gradient by up to a quarter, or by 0.04 × 10²¹ V/m² where it is small."]}, "run_times": {"this_property": ["r²SCAN single point with electric field gradients (8 atoms, 3,750 k-points): 16 s on 16 vCPUs (AMD EPYC).", "r²SCAN single point with electric field gradients (8 atoms, 2,000 k-points): 28 s on 4 vCPUs (AMD EPYC).", "r²SCAN single point (8 atoms, 900 k-points): 25 s on 4 vCPUs (AMD EPYC).", "Together these used 7.8 vCPU-minutes."]}}